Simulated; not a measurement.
{"formula": "ScCuGe2", "space_group": "Cmcm", "property": "relaxed structure and formation energy", "method": {"name": "r²SCAN", "program": "dft", "known_error": "On alloys and other crystals with few anions or none in our tests, it missed measured formation enthalpies by 0.05 eV per atom and volumes by 1.5% on average. Its competing phases and elements may have used any of our builds. Put on one zero, their energies agreed within 0.13 meV per atom in nine of ten, but about one magnetic run in fifty ended in another state."}, "notes": ["The hull is built from a list of measured and predicted phases of these elements, in the same method. Most of those were relaxed by a learned potential and then loosely by DFT, which in a few left the potential's cell as it was.", "In our tests the cohesive energies of 22 transition metals missed by 0.4 eV per atom on average, and a compound carries its elements' errors in proportion.", "The states at the Fermi level are averaged over about 0.1 eV.", "A label such as Ge1 counts that element's sites, in the structure's order.", "The formation energy is relative to hcp Sc (ferromagnetic in r²SCAN, unlike the real metal; the moments lower that metal by about 40 meV per Sc atom), fcc Cu and diamond Ge.", "Our list of phases has no other structure of this formula, so none was compared."], "structure": {"cell": {"a": 3.785, "b": 17.053, "c": 4.211}, "sites": [["Sc", "4c", 0, 0.0983, 0.25], ["Cu", "4c", 0, 0.3312, 0.25], ["Ge", "4c", 0, 0.4644, 0.25], ["Ge", "4c", 0, 0.7428, 0.25]], "relaxed_in": "r²SCAN", "before_relaxation": {"source": "a guess, made by putting other elements into a known structure and scaling its cell", "space_group": "Cmcm", "cell": {"a": 4.132, "b": 16.206, "c": 3.973}, "sites": [["Sc", "4c", 0, 0.1057, 0.25], ["Cu", "4c", 0, 0.3209, 0.25], ["Ge", "4c", 0, 0.4599, 0.25], ["Ge", "4c", 0, 0.7519, 0.25]]}}, "values": {"formation_energy_eV_per_atom": -0.354, "energy_above_hull_meV_per_atom": 180, "cohesive_energy_eV_per_atom": 4.27, "band_gap_eV": 0.0, "states_at_fermi_level_per_eV_per_atom": 0.31, "unenhanced_sommerfeld_coefficient_mJ_per_K2_per_mol_of_atoms": 0.72, "density_g_per_cm3": 6.2, "volume_Å3_per_atom": 16.99, "magnetic_order": "none", "dimensions_of_bonding": 3, "is_polar": false, "nearest_neighbours_Å": {"Cu–Ge": 2.27, "Sc–Ge": 2.97}, "neighbours": {"Sc": "10 Ge at 2.97 to 3.43 Å and 4 Cu at 3.08 Å", "Cu": "5 Ge (1 at 2.27, 2 at 2.42 and 2 at 2.45 Å) and 4 Sc at 3.08 Å", "Ge1": "1 Cu at 2.27 Å, 2 Ge at 2.43 Å and 6 Sc (2 at 2.97 and 4 at 3.03 Å)", "Ge2": "4 Cu (2 at 2.42 and 2 at 2.45 Å), 4 Ge at 2.84 Å and 4 Sc (2 at 3.11 and 2 at 3.43 Å)"}, "shortest_distances_of_other_pairs_Å": {"Sc–Sc": 3.79, "Cu–Cu": 3.79}, "lowest_mixture_of_other_formulas": [{"formula": "Sc3Cu4Ge4", "space_group": "Immm", "share_of_atoms": 0.688, "formation_energy_eV_per_atom": -0.614, "structure_is_from": "the Materials Project"}, {"formula": "Ge", "share_of_atoms": 0.188}, {"formula": "ScGe", "space_group": "Cmcm", "share_of_atoms": 0.125, "formation_energy_eV_per_atom": -0.895, "structure_is_from": "the Materials Project"}], "energy_above_that_mixture_meV_per_atom": 180}, "notes_on_the_results": {"notes": ["DFT reaches this structure both by itself and after a learned potential has taken the relaxation's first steps. No distortion of lower symmetry was looked for, except any that an order of spins or orbitals brings, so the crystal may be unstable against one.", "No lower state came from starting with parallel spins."]}, "run_times": {"relaxation_and_ground_state": ["The learned potential PET-MAD, first guess at the structure, which DFT may not use (8 atoms): 13 s on 4 vCPUs (Intel Xeon).", "r²SCAN single point, 6 runs (8 atoms): from 8 s (280 k-points, light settings) to 19 s (640 k-points) on 4 vCPUs, summing to 74 s.", "r²SCAN relaxation, 2 runs (8 atoms, 6 steps): 12 s (320 k-points) and 19 s (640 k-points) on 16 vCPUs (AMD EPYC).", "r²SCAN relaxation, 2 runs (8 atoms): 15 s (189 k-points, 4 steps) and 17 s (120 k-points, 7 steps) on 4 vCPUs (AMD EPYC).", "r²SCAN single point with band energies (8 atoms, 384 k-points, bands at 292 k-points): 12 s on 16 vCPUs (AMD EPYC).", "Together these used 19 vCPU-minutes."]}}